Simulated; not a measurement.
{"formula": "Zr3CoAs2", "space_group": "Pnma", "property": "magnetic ground state among collinear orders", "method": {"name": "r²SCAN", "program": "dft", "known_error": "On metals of V to Ni other than oxides and halides in our tests, it told rightly whether a magnet has a net moment or is an antiferromagnet in 82 of 96, made strong magnets' net moments 14% too large on average, and gave moments to 13 of 22 that have no magnetic order. Its competing phases and elements may have used any of our builds. Put on one zero, their energies agreed within 0.13 meV per atom in nine of ten, but about one magnetic run in fifty ended in another state."}, "notes": ["The moments are spins alone, and a site's is that within a sphere whose radius is about 0.4 of its atom's shortest bond.", "A label such as Zr2 counts that element's sites, in the structure's order.", "r²SCAN puts the magnetic metals Cr, Fe and Co too low in energy beside many of their compounds, so one that has been made can seem unstable, most of all where that element is among its competing phases.", "Plain r²SCAN's moments in the antiferromagnetic metals that we tested were about right where the measured ones are large, but 1 to 2 μB too high where those are about 2 μB or less. Plain r²SCAN also gives moments, small or large, to many metals that have no magnetic order."], "caution": "Some of these results are doubtful; see the notes after them.", "values": {"magnetic_order": "antiferromagnetic", "kind_of_order_is_decided_in_this_method": true, "net_moment_μB_per_formula_unit": 0.0, "site_moments_μB": {"Zr2": [0.04, -0.04], "Co": [0.78, -0.78]}, "list_of_orders": [{"order": "the ground state's order (spins opposed in all of the Co–Co pairs at 3.79 Å, half at 4.34 Å and all at 5.95 Å)", "energy_meV_per_magnetic_atom": -5.6}, {"order": "spins opposed in all of the Co–Co pairs at 3.79 Å, half at 4.34 Å and half at 5.95 Å", "energy_meV_per_magnetic_atom": -3.9}, {"order": "spins opposed in all of the Co–Co pairs at 3.79 Å, half at 4.34 Å and none at 5.95 Å", "energy_meV_per_magnetic_atom": -0.3}, {"order": "parallel spins", "energy_meV_per_magnetic_atom": 0}]}, "structure": {"cell": {"a": 10.776, "b": 3.793, "c": 10.554}, "sites": [["Zr", "4c", 0.0506, 0.25, 0.1209], ["Zr", "4c", 0.2188, 0.25, 0.7923], ["Zr", "4c", 0.3808, 0.25, 0.0592], ["Co", "4c", 0.1289, 0.25, 0.3721], ["As", "4c", 0.3101, 0.25, 0.4984], ["As", "4c", 0.4818, 0.25, 0.8087]], "relaxed_in": "r²SCAN", "starting_structure": "a calculated one from the Alexandria database"}, "ground_state": {"method": "r²SCAN", "program": "dft", "energy_above_hull_meV_per_atom": 38}, "notes_on_the_results": {"notes": ["By their coarse meshes of k-points, the list's energies can be several meV off.", "Spins are opposed in all of the Co–Co pairs at 3.79 Å and in half at 4.31 Å.", "This is the lowest state found from 11 collinear starts. The list's distances and energies, per Co, are from rougher runs with fewer k-points, on the structure relaxed from parallel spins. With the two compared states relaxed and with the full k-points, this state lies 8.1 meV per Co below parallel spins. The list leaves out further states, from +2.7 up."]}}